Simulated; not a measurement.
{"fragment": "P", "formula": "P", "face": "RuAl(110)", "about": "Part of a network of reactions for the thermal atomic layer deposition of RuAl on itself. The slab was cut from the crystal at rev-vdW-DF2's lattice (a = 2.993 Å), and is 6.3 Å thick, with its lowest 50% of atoms held and Al and Ru outermost. In rev-vdW-DF2 its surface energy is 42% above that of the lowest face that was tried, (100), at chemical potentials midway between those of the film's equilibria with its two neighbouring solids. In rev-vdW-DF2's tests of this slab with Cl, CO and an adatom, a finer k-mesh than the energies' moved an energy of adsorption by up to 0.007 eV (0.4%), a wider cell (where the site was the same) by 0.01 eV (0.6%), and more held layers by 0.05 eV (2.7%), where the percentages are of those energies' mean size. The clean slab has no moment in rev-vdW-DF2, but r²SCAN+rVV10 has a magnetic state that is 1 meV an atom lower, which isn't used.", "method": "Plane-wave PAW DFT. rev-vdW-DF2 made the structures and vibrations, from starts that learned potentials proposed, and r²SCAN+rVV10, optB88-vdW and RPBE are single points on those structures. optB88-vdW is close kin to rev-vdW-DF2, so their agreement shows little, and RPBE has no dispersion, so it binds large fragments too weakly. A star marks what is adsorbed. Each fragment is alone in its cell on a clean face, where a film that grows is crowded and rough. Energies are electronic, with no zero-point energy unless they say so. The slab is Al32Ru32, with its lowest 32 atoms held, in a cell of 1.01 nm² by 20 Å, with a dipole correction. Its k-mesh is 2×2 shifted for structures and 3×3 for energies, which are extrapolated from a Gaussian smearing of 0.2 eV. Each energy had a search for lower electronic states. rev-vdW-DF2's also tested for a magnet, and the other methods have spin only where it found one. Free molecules and solids were relaxed in rev-vdW-DF2 too, in cells and meshes of their own, and each method has one cutoff for them and the slab. Atoms count as bonded within 1.22 times the sum of their covalent radii plus 0.1 Å, and hollows of different stacking aren't told apart. Wavenumbers are with the slab held still, so by the reduced mass the stretch of a bond to one of its atoms is too low, by up to about half where that atom is much the lighter.", "search": "The learned potential PET-MAD relaxed 32 starts, which were made by docking it at random sites. Another learned potential relaxed 48 more starts. DFT relaxed 2 of the proposed structures.", "known_errors": ["Against 9 binding energies of H, O and small molecules on Ru, Rh and Ir, derived from measurements, the mean absolute error was 0.33 eV (29% of the mean size) in rev-vdW-DF2, 0.49 (43%) in r²SCAN+rVV10, 0.33 (29%) in optB88-vdW and 0.29 (25%) in RPBE. In rev-vdW-DF2, all of them were too strong. RPBE's error is mostly that of NH₃ and two alkanes, which it binds too weakly or not at all. In rev-vdW-DF2, 7 differences between them of over 0.2 eV (0.61 on average) were 25% off, and 100% had the right sign. So rev-vdW-DF2 missed our pass mark (0.2 eV and 25%, with differences under 50% off and 85% right in sign). Trends between faces are barely tested. No measured case had a halogen, a precursor or a large ligand, or was on Mo or a compound.", "No measured case had B, Si, P, a bare cluster or a C–C scission, and the error in an energy of formation grows with each atom.", "A random 75 early fragments were searched again, about three times as hard and from another seed. In rev-vdW-DF2 that found a state over 0.1 eV lower (3% of a mean formation energy) in 6 of them, by at most 0.8 eV. The larger ones among them had had about 50 to 65 starts on PET-MAD, where later ones have 112."], "formation_energy_eV": {"reaction": "PH3(g) → P* + 1.5 H2(g)", "rev-vdW-DF2": -2.03, "r²SCAN+rVV10": -2.21, "optB88-vdW": -1.94, "RPBE": -1.62, "range": "0.59 eV, 30% of their mean size (0.27 eV without RPBE)", "signs": "agree"}, "in_rev-vdW-DF2": {"bonded": "P to 2 Al and 2 Ru", "bonds_to_the_slab_Å": {"P1–Ru(s)": [2.21, 2.21], "P1–Al(s)": [2.7, 2.7]}, "bader_charge_e": -0.38, "work_function_eV": {"clean": 4.91, "with_it": 4.96}, "d_band_centre_of_the_bonded_atoms_when_clean_eV": -0.83, "largest_move_of_a_slab_atom_Å": 0.11, "wavenumbers_cm-1": "125 310 354", "poses_and_their_eV_above_it_on_the_structures_mesh": [["P to 2 Al and 2 Ru", 0.0], ["P to 2 Al and 2 Ru", 0.65]], "structure_Å": "P1 0.00 0.00 1.62; Al(s) -1.76 1.24 -0.02; Al(s) 1.75 -1.24 -0.02; Ru(s) -0.90 -1.28 0.05; Ru(s) 0.90 1.28 0.05"}, "run_times": ["a search for a fragment's poses with the learned potential PET-MAD (65 atoms): 43 s on 16 vCPUs (Intel Xeon).", "relaxations with a learned potential, and not DFT (65 atoms): 4 s on one shared H100.", "rev-vdW-DF2 relaxation of a slab, 3 runs (64 to 65 atoms): 22 to 73 s each on 16 vCPUs (AMD EPYC, Intel Xeon).", "rev-vdW-DF2 single point on a slab, with a search for lower electronic states, 3 runs (64 to 65 atoms): 14 to 424 s each on 16 vCPUs (AMD EPYC).", "r²SCAN+rVV10 single point on a slab, with a search for lower electronic states, 2 runs (64 to 65 atoms): 98 to 145 s each on 16 vCPUs (AMD EPYC, Intel Xeon).", "optB88-vdW single point on a slab, with a search for lower electronic states, 2 runs (64 to 65 atoms): 26 to 49 s each on 16 vCPUs (AMD EPYC, Intel Xeon).", "RPBE single point on a slab, with a search for lower electronic states, 2 runs (64 to 65 atoms): 25 to 48 s each on 16 vCPUs (AMD EPYC, Intel Xeon).", "rev-vdW-DF2 force constants of an adsorbate by finite differences in the DFT code (65 atoms): 103 s on 16 vCPUs (Intel Xeon)."]}